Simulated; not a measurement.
{"formula": "BaInBrCl2", "space_group": "P2_1/m", "property": "refractive index and optical absorption", "method": {"name": "r²SCAN+rVV10 by independent particles, moved to HSE06's gap, without excitons, local fields, phonons or spin–orbit coupling", "program": "dft", "known_error": "In our tests on 54 crystals with direct gaps over 1.2 eV, it missed the refractive index measured below the gap by 3% on average, while Abbe numbers were about a quarter too high, and absorption near the edge was often only half the measured."}, "notes": ["The onsets rest on HSE06's gap, which is too narrow in such halides, and leave out excitons, which lower a real edge and so take back part of that error. In our tests on five, that gap lay from 1.5 eV under the measured edge of absorption to 0.3 above it.", "Coordinates of k are in the reciprocal axes of the conventional cell.", "The remaining notes are on the crystal's structure and ground state.", "The gap of a halide in r²SCAN+rVV10 is typically 25 to 35% too narrow, by our tests."], "caution": "Some of these results are doubtful; see the notes after them.", "structure": {"cell": {"a": 6.898, "b": 5.253, "c": 9.221, "beta": 93.41}, "sites": [["Ba", "2e", 0.2849, 0.25, 0.3958], ["In", "2e", 0.7165, 0.25, 0.0455], ["Br", "2e", 0.8201, 0.25, 0.4011], ["Cl", "2e", 0.1439, 0.25, 0.0759], ["Cl", "2e", 0.5295, 0.25, 0.7083]], "relaxed_in": "r²SCAN+rVV10", "starting_structure": "a calculated one from the Alexandria database"}, "values": {"refractive_index_at_long_wavelengths": 1.95, "electronic_permittivity": 3.81, "refractive_index_at_589_nm": 2.03, "refractive_index_at_589_nm_by_polarisation": {"along b": 2.01, "at 24° from c": 2.01, "at 28° from a": 2.05}, "birefringence_at_long_wavelengths": 0.03, "birefringence_at_589_nm": 0.04, "abbe_number": 17, "onset_of_direct_absorption_at_1_per_μm_eV": 4.03, "onset_above_band_gap_eV": 0.02, "onset_of_direct_absorption_at_10_per_μm_eV": 4.1, "direct_absorption_at_589_nm_per_μm": 0, "efficiency_of_an_ideal_solar_cell_0.5_μm_thick_by_direct_absorption_percent": 0.0}, "ground_state": {"method": "r²SCAN+rVV10", "program": "dft", "energy_above_hull_meV_per_atom": 109, "magnetic_order": "none"}, "notes_on_the_results": {"notes": ["Every transition is moved up by 0.47 eV, which makes the least direct gap 4.03 eV, as in HSE06. That is also its band gap, to within 0.02 eV.", "The transition across r²SCAN+rVV10's least direct gap, at a point near k = (0.5, 0.36, −0.5), is allowed: its Kane energy 2|p|²/m is 1.43 eV, as a mean over polarisations. Another strong transition lies only 0.05 eV higher, and isn't counted.", "Some polarisation reaches 1 per μm at 4.03 eV, and at 4.12 eV all of them do, a spread of 0.09 eV. The first polarisation lies along b and the last along c, 90° apart.", "Up to 11 eV, the mean ε₂, smoothed by 0.1 eV, has peaks of 3.2 at 4.3 eV, 4.4 at 5.1 eV and 4.5 at 7.7 eV.", "The remaining notes are on the crystal's structure and ground state.", "The crystal's relaxation moved far from the starting structure."]}, "run_times": {"this_property": ["HSE06 single point with band energies (10 atoms, 18 k-points, bands at 11 k-points): 18 s on 16 vCPUs (Intel Xeon).", "r²SCAN+rVV10 single point with independent-particle optics (10 atoms, 48 k-points, 112 bands, k·p interpolation between the k-points): 32 s on 4 vCPUs (AMD EPYC).", "r²SCAN+rVV10 single point with independent-particle optics (10 atoms, 48 k-points, 1 k-point for the optics, 38 empty bands): 20 s on 4 vCPUs (AMD EPYC).", "Together these used 8.3 vCPU-minutes."]}}